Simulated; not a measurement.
{"defect": "a vacancy of O", "passivant": "F", "place": "0.8 Å into the monoclinic HfO₂ from interface 2, monoclinic HfO₂(001) over amorphous SiO₂", "stack": "monoclinic HfO₂(001) on amorphous SiO₂", "series": ["the passivants of one O vacancy (at O131, a vacancy of O) in a stack of monoclinic HfO₂(001) on amorphous SiO₂, by the passivant"], "model": "The clean cell has 267 atoms and is 11.5 × 11.6 Å in the plane. It repeats 13 Å of monoclinic HfO₂ and 14 Å of amorphous SiO₂, with no vacuum. The periodic stack has 13 Å of monoclinic HfO₂(001), at its own lattice, and 14 Å of amorphous SiO₂, with two abrupt interfaces and no hydrogen. The glass was melted and quenched between the crystal's faces, with springs to keep the crystal whole, on the learned potential NEP89, and then annealed on the learned potential PET-MAD, while a restraint kept the layers from polarising along the normal. This one was chosen from 8 that r²SCAN relaxed, by their energies, gaps, built-in fields and odd coordinations. r²SCAN aged it by keeping whichever of 377 local disturbances lowered it, and relaxed its atoms and its period. It is one model of many possible local structures.", "method": "Plane-wave PAW DFT in our DFT code, with waves that fade out about a cutoff of 510 eV and end at 561, the one k-point (¼, ¼, ¼) and 0.01 eV of Gaussian smearing. The meta-GGA r²SCAN and the screened hybrid HSE06 each relaxed all the atoms, at a fixed lattice. The learned potential PET-MAD, which knows no charge, relaxed 34 starts of the bare defect and 40 with the passivant, and proposed their forms. Rough neutral single points, and then the relaxed states' orbitals, suggested which charges could be stable with the Fermi level between about -0.6 and 6.9 eV on HSE06's scale below. No charge past ±4 was tried, nor past ±2 in a cell that differs from the clean one only by an O atom or an added H. r²SCAN relaxed the likeliest forms, and any that were built by rule, with the charge +2, +1, 0, −1 or −2 when bare and +1, 0 or −1 with the passivant. In each charge that the bare defect or the passivated one held, it also relaxed any new form among the lowest two that another learned potential found from those forms and 32 or more distortions. For the bare and the passivated defect that search had two rounds, whose starts and forms are counted together, repeats included. The second had more and other distortions, and handed up to twice as many forms to r²SCAN. HSE06 relaxed the lowest of them, and further starts. Each charge's lowest state was then solved again with a free spin and a search for lower electronic states. A charge counts only if it stays at the defect, and its periodic images are removed by this study's own solution of Komsa and Pasquarello's model for layered dielectrics. The single points are only of the charges that HSE06 holds. So small a cell can't show a shallow level. A layer's band edges are calculated apart, in the same functional on a k-mesh, and lined up by the potential at its inner atoms. They are the bulk material's, and lack a thin layer's confinement, though a monolayer's are those of the lone sheet. A crystal's have r²SCAN's shift from spin–orbit coupling, which nothing else has, and a glass's lie in the tails of its bands. No energy has vibrations or temperature.", "known_errors": "Against 10 measured activation energies of H₂'s reaction with dangling bonds and of the H's loss, with zero-point terms, HSE06 was 0.35 eV off on average (16% of their size). That missed our marks, but beat predicting no change between like cases. The others' mean misses were: HISS 0.36 eV (17%), r²SCAN 0.39 eV (18%). At the Si and Ge of a channel, its barriers counted from H₂ in the gas were on average 0.33 eV too low (21%), and its energies to free an H atom 0.48 eV too high (18%). Some of the measured barriers count from H₂ dissolved in the oxide, which could move that first error by 0.1 eV (6%) either way. Those are all in Si, SiGe, SiC or SiO₂, and no other material's, passivant's or step's energy was checked. r²SCAN's anharmonic X–H stretches were on average 2.6% from 12 measured ones, some of them on free surfaces. That failed our check, as it did no better between like cases than predicting no change. Against 10 measured levels of dangling bonds at Si and SiC under SiO₂, HSE06 was 0.58 eV off on average (28% of the gap). That failed our check, as it did no better between like cases than predicting no change. On Si its +1/0 levels were on average 0.31 eV too low (28%), and its 0/−1 levels 0.13 eV too high (12%). On SiC those of a C adatom over a second-layer C, which may not be the measured centre, were 2.01 eV too high (62%). Against 46 measured levels of main-group defects in bulk crystals, placed in the middle of such stacks' channels, HSE06 gave a value for 43, and was 0.13 eV off on average (7% of the gap). That missed our marks, but beat predicting no change between like cases. Against 24 measured levels of transition metals placed likewise, HSE06 was 0.18 eV off on average (13% of the gap). That passed our check. Against 9 measured levels in insulators, which are less surely assigned, HSE06 gave a value for 7, and was 0.54 eV off on average (8% of the insulator's calculated gap), mostly too low. That missed our marks, but beat predicting no change between like cases. Against 36 measured valence offsets at insulators, HSE06 was 0.73 eV off on average (36% of their size), mostly too low. That missed our marks, but beat predicting no change between like cases. HSE06's isotropic hyperfine couplings were a median of 22% from 9 measured ones. That missed our marks, but beat predicting no change between like cases. This stack's HSE06 barrier for holes from monoclinic HfO₂ into amorphous SiO₂, as a mean over its interfaces, is 0.44 eV (43%) under the median of 2 laboratories' measurements. A 4×4 k-mesh moved r²SCAN's formation energies of seven defects by up to 0.03 eV (about 1%) in a stack on Si that is 12 Å wide, and a Si vacancy's by 0.18 eV (about 5%) in one of 11 Å. The search for forms had one round unless the method says two, and it can miss a lower one, above all in a glass. After one round, a harder search put some charge over 0.1 eV lower in r²SCAN in 18 of 70 random defects, by 0.55 eV on average (19% of those formation energies) and up to 1.3. After two, a third round did so in 8 of 50 others, by 0.47 eV on average (23% of those formation energies) and up to 1.0. A state with fewer than two unpaired electrons had our DFT code's light search for lower electronic states, and its standard one lowered none of 180 such states. In 139 defects, VASP's r²SCAN levels on the same structures differed by 0.02 eV on average (0.8% of the first layer's HSE06 gap). In 73 cases drawn at random, a wider search from another seed found a passivated form over 0.1 eV lower in r²SCAN for 21, by up to 3.44 eV (74% of its binding energy). In 69 cases, VASP's r²SCAN binding energy on the same structures differed by 0.03 eV on average (0.5%).", "notes": ["The lone interstitial: In HSE06's charge −1 it brings the new bonds Hf23–F268, Hf33–F268 and Hf36–F268. Charge +2 and +1 is lower in part of the gap, with holes in a new bond between two of the stack's anions beside the F.", "Bare: In HSE06 the search found a lower electronic state for charge −2, whose energy is given without a relaxation of its own.", "Bare: In r²SCAN the search found a lower electronic state for charge −2, whose energy is given without a relaxation of its own.", "Bare: At a level outside the gap of monoclinic HfO₂, one of the two charges would in time give its carrier to those bands. It stays at the defect here, since this thin cell's gap is wider or its own atoms hold it.", "With the passivant: In HSE06 these atoms have left their sites in the clean stack, by up to 1.9 Å: in charge −1, F268. The energies and levels of such a charge include that rearrangement."], "conventions": "Edges, levels and orbitals count from each functional's own valence edge of monoclinic HfO₂, where that layer comes nearest to the bare defect, though a lone interstitial inside that layer counts from the edge at its own place. A built-in field makes that edge vary with depth, which moves any energy that changes the charge. A binding energy is what it takes to remove the passivant, and a reaction energy is negative where passivation gives energy off. An energy at an edge or at mid-gap has the Fermi level there in monoclinic HfO₂, and each defect in its lowest held charge. Atoms keep their numbers in the clean stack, added ones follow those, and z runs across the layers. Each near atom is at its periodic image nearest the defect, so a bond may cross the cell's edge. An IAO charge is an atom's charge in our DFT code's intrinsic atomic orbitals.", "band_edges_eV": {"HSE06": {"monoclinic HfO₂": {"valence": 0.0, "conduction": 5.68}, "amorphous SiO₂": {"valence": -0.61, "conduction": 6.86}}, "HISS": {"monoclinic HfO₂": {"valence": 0.0, "conduction": 6.51}, "amorphous SiO₂": {"valence": -0.67, "conduction": 7.87}}, "TASK": {"monoclinic HfO₂": {"valence": 0.0, "conduction": 5.51}, "amorphous SiO₂": {"valence": -0.54, "conduction": 7.95}}, "r²SCAN": {"monoclinic HfO₂": {"valence": 0.0, "conduction": 4.58}, "amorphous SiO₂": {"valence": -0.5, "conduction": 5.86}}, "G₀W₀ from HSE06, in the bulk crystal, on HSE06's scale, with no like correction to the defect's levels": {"known_error": "G₀W₀'s edges aren't shown to be better than the hybrids'. It has no vertex terms or vibrations, its gap of Si is 1.41 eV, or 26% over the 1.12 measured at room temperature, and a start from r²SCAN made seven crystals' gaps 6 to 15% narrower.", "monoclinic HfO₂": {"valence": -0.84, "conduction": 5.76}}}, "binding_energy_eV": {"against a free F atom": {"with both in charge +1": {"HSE06": 7.14, "HISS": 7.33, "r²SCAN": 7.39}, "with both in charge 0": {"HSE06": 6.21, "HISS": 6.4, "r²SCAN": 6.54}, "with both in charge −1": {"HSE06": 6.39, "HISS": 6.61, "r²SCAN": 6.63}, "at the valence edge": {"HSE06": 3.49, "HISS": 3.1, "r²SCAN": 4.54}, "at mid-gap": {"HSE06": 6.33, "HISS": 6.36, "r²SCAN": 6.83}, "at the conduction edge": {"HSE06": 6.39, "HISS": 6.61, "r²SCAN": 6.63}}, "against interstitial F, as found at one place 3.4 Å into the monoclinic HfO₂": {"at the valence edge, with that as the fluoride ion": {"HSE06": 4.15, "r²SCAN": 4.04}, "at mid-gap, with that as the fluoride ion": {"HSE06": 4.15, "r²SCAN": 4.04}, "at the conduction edge, with that as the fluoride ion": {"HSE06": 1.36, "r²SCAN": 1.54}, "at the valence edge, with that in its lowest charge, which in HSE06 is +2": {"HSE06": -1.51, "r²SCAN": 0.87}}}, "reaction_energy_at_mid-gap_eV": {"exchanging atoms with F₂ molecules": {"HSE06": -5.55, "HISS": -5.71, "r²SCAN": -5.98}, "from HF, giving off 1/2 H₂": {"HSE06": -2.65, "HISS": -2.67, "r²SCAN": -3.16}}, "effect on the gap of monoclinic HfO₂": {"bare, it has a deep level in the gap; with the passivant, it has a deep level in the gap": ["HSE06", "HISS", "TASK", "r²SCAN"]}, "lowest_held_charges_as_the_Fermi_level_rises_through_that_gap": {"bare": {"HSE06": ["+2", "+1", "0", "−1"], "HISS": ["+2", "+1", "0", "−1"], "TASK": ["+2", "+1", "0", "−1"], "r²SCAN": ["+2", "+1", "0", "−1"]}, "passivated": {"HSE06": ["+1", "0", "−1"], "HISS": ["+1", "0", "−1"], "TASK": ["+1", "0", "−1"], "r²SCAN": ["+1", "0", "−1"]}}, "charge_transition_levels_eV": {"bare": {"+2/+1": {"HSE06": 3.65, "HISS": 4.23, "TASK": 3.2, "r²SCAN": 2.85}, "+1/0": {"HSE06": 4.2, "HISS": 4.86, "TASK": 3.79, "r²SCAN": 3.47}, "0/−1": {"HSE06": 5.42, "HISS": 6.12, "TASK": 5.03, "r²SCAN": 4.57}, "−1/−2": {"HSE06": 5.91, "HISS": 6.71, "TASK": 5.53, "r²SCAN": 5.06}}, "passivated": {"+1/0": {"HSE06": 5.14, "HISS": 5.78, "TASK": 4.89, "r²SCAN": 4.32}, "0/−1": {"HSE06": 5.24, "HISS": 5.91, "TASK": 5.05, "r²SCAN": 4.48}}}, "agreement_of_the_functionals": {"spread_of_the_binding_energy_at_mid-gap": "0.50 eV, or 8% of HSE06's binding energy", "all_give_the_reaction_with_the_elements_one_sign": true}, "bare_at_mid-gap_in_HSE06": [{"charge": "+2", "net_spin_moment_mu_B": 0, "atoms": [{"atom": "Hf7", "bonds_angstrom": {"O103": 1.951, "O125": 1.969, "O99": 2.05, "O258": 2.054, "O119": 2.124}, "iao_charge": 1.56, "iao_charge_in_the_clean_stack": 1.5}, {"atom": "Hf4", "bonds_angstrom": {"O203": 1.968, "O126": 2.018, "O137": 2.086, "O120": 2.104, "O209": 2.186, "O101": 2.188}, "iao_charge": 1.58, "iao_charge_in_the_clean_stack": 1.6}], "distances_across_the_defect_angstrom": {"Hf7–Hf4": 4.14}, "largest_move_of_a_host_atom_angstrom": {"within 5 Å": 0.5, "beyond": 0.23}, "localised_orbitals": [{"eV": 4.48, "spin": "both", "filling": 0.0, "share_on_the_near_atoms": 0.83, "largest_shares": {"Hf7": 0.38, "Hf4": 0.12}}, {"eV": 5.22, "spin": "both", "filling": 0.0, "share_on_the_near_atoms": 0.57, "largest_shares": {"Hf7": 0.21, "Hf4": 0.15, "Hf10": 0.05, "O125": 0.05}}], "included_correction_for_periodic_images_eV": 0.22}], "passivated_in_HSE06": [{"charge": "+1", "net_spin_moment_mu_B": 0, "atoms": [{"atom": "F268", "bonds_angstrom": {"Hf7": 2.032, "Hf4": 2.13}, "bond_angles_degrees": [138.9], "iao_charge": -0.46}], "new_bonds_angstrom": {"Hf4–F268": 2.13, "Hf7–F268": 2.03}, "largest_move_of_a_host_atom_angstrom": {"within 5 Å": 0.32, "beyond": 0.08}, "included_correction_for_periodic_images_eV": 0.05, "near_atoms_angstrom": {"F268": [0.13, -0.1, -0.01], "Hf4": [-1.95, -0.44, 0.27], "Hf7": [1.67, 0.84, 0.92], "O203": [-1.72, -1.01, -1.58], "O99": [0.65, 0.36, 2.64], "O125": [0.66, 2.52, 1.09], "O209": [-2.33, 1.47, -0.7], "O120": [-1.92, 1.16, 1.77], "O126": [-1.54, -2.28, 1.0], "O143": [0.97, -2.98, -0.46], "O119": [2.52, -1.02, 1.64], "O258": [2.72, 1.61, -0.71], "O207": [0.74, 3.0, -1.69], "Hf13": [-0.37, 2.15, 2.97], "Si173": [2.07, 2.23, -2.14], "Hf2": [2.59, -2.72, 0.47], "O148": [1.91, 1.0, -3.19]}}, {"charge": "0", "net_spin_moment_mu_B": 1, "atoms": [{"atom": "F268", "bonds_angstrom": {"Hf4": 2.048, "Hf7": 2.058}, "bond_angles_degrees": [145.7], "iao_charge": -0.44}, {"atom": "Hf7", "bonds_angstrom": {"F268": 2.058, "O99": 2.085, "O125": 2.093, "O103": 2.104, "O258": 2.136, "O119": 2.176}, "iao_charge": 1.32, "iao_charge_in_the_clean_stack": 1.5}], "new_bonds_angstrom": {"Hf4–F268": 2.05, "Hf7–F268": 2.06}, "largest_move_of_a_host_atom_angstrom": {"within 5 Å": 0.35, "beyond": 0.12}, "hirshfeld_spins": {"Hf7": 0.46, "Hf2": 0.23}, "hyperfine_couplings_MHz": [{"atom": "Hf7", "isotope": "Hf-177", "isotropic": 218.7, "principal_values": [196.8, 211.2, 248.2]}, {"atom": "F268", "isotope": "F-19", "isotropic": 115.1, "principal_values": [89.6, 94.0, 161.7]}, {"atom": "Hf2", "isotope": "Hf-177", "isotropic": 67.8, "principal_values": [54.5, 58.5, 90.6]}, {"atom": "O230", "isotope": "O-17", "isotropic": -25.7, "principal_values": [-31.1, -23.0, -22.9]}], "localised_orbitals": [{"eV": 4.29, "spin": "up", "filling": 1.0, "share_on_the_near_atoms": 0.81, "largest_shares": {"Hf7": 0.38, "Hf2": 0.16, "O119": 0.09, "F268": 0.06}}], "included_correction_for_periodic_images_eV": 0.0}, {"charge": "−1", "net_spin_moment_mu_B": 0, "atoms": [{"atom": "F268", "bonds_angstrom": {"Hf7": 2.021, "Hf2": 2.186}, "bond_angles_degrees": [109.5], "iao_charge": -0.47}], "new_bonds_angstrom": {"Hf2–F268": 2.19, "Hf7–F268": 2.02}, "largest_move_of_a_host_atom_angstrom": {"within 5 Å": 0.6, "beyond": 0.27}, "localised_orbitals": [{"eV": 4.03, "spin": "both", "filling": 1.0, "share_on_the_near_atoms": 0.78, "largest_shares": {"Hf4": 0.39, "Hf7": 0.3}}], "included_correction_for_periodic_images_eV": 0.06}], "higher_forms_with_the_passivant": {"charge 0": {"r²SCAN": [{"eV_higher": 0.27, "net_spin_moment_mu_B": 1, "new_bonds_angstrom": {"Hf4–F268": 2.24, "Hf7–F268": 2.01}}, {"eV_higher": 0.61, "net_spin_moment_mu_B": 1, "new_bonds_angstrom": {"Hf4–F268": 2.18, "Hf7–F268": 2.04}}]}}, "run_times": ["r²SCAN relaxation in our DFT code, 36 runs (266 to 268 atoms): 128 to 2,456 s each on 16 vCPUs (AMD EPYC, AMD EPYC 9755, AMD EPYC 9R45, Intel Xeon, Intel Xeon 6975P-C).", "search of the defect's forms with the learned potential PET-MAD, 6 runs (266 to 268 atoms): 166 to 322 s each on 16 vCPUs (AMD EPYC, Intel Xeon).", "r²SCAN single point with a search for lower states in our DFT code, 10 runs (266 to 268 atoms): 174 to 1,209 s each on 32 vCPUs (AMD EPYC, AMD EPYC 9755, Intel Xeon).", "r²SCAN rough single points on the proposed forms in our DFT code, 10 runs (266 to 268 atoms): 116 to 380 s each on 16 vCPUs (AMD EPYC, AMD EPYC 9R45, Intel Xeon, Intel Xeon 6975P-C).", "relaxations with a learned potential, and not DFT, 24 runs (266 to 268 atoms): 4 to 20 s each on one shared H100.", "HSE06 relaxation in our DFT code, 10 runs (266 to 268 atoms): 409 to 1,674 s each on 32 vCPUs (AMD EPYC, AMD EPYC 9755, Intel Xeon).", "HSE06 single point with a search for lower states in our DFT code, 6 runs (266 to 267 atoms): 56 to 216 s each on one H200.", "HSE06 relaxation in our DFT code, 4 runs (266 atoms): 20 to 41 s each on one H200.", "HISS single point with a search for lower states in our DFT code, 6 runs (266 to 267 atoms): 78 to 279 s each on one H200.", "TASK single point with a search for lower states in our DFT code, 5 runs (266 atoms): 234 to 822 s each on 32 vCPUs (AMD EPYC).", "TASK single point with a search for lower states in our DFT code (267 atoms): 20 s on one H200.", "r²SCAN relaxation in our DFT code, 11 runs (267 atoms): 15 to 49 s each on one H100.", "r²SCAN single point with a search for lower states in our DFT code, 3 runs (267 atoms): 20 to 31 s each on one H100.", "HSE06 relaxation in our DFT code, 4 runs (267 to 268 atoms): 20 to 64 s each on one H100.", "HSE06 single point with a search for lower states in our DFT code, 7 runs (267 to 268 atoms): 61 to 76 s each on one H100.", "HISS single point with a search for lower states in our DFT code, 3 runs (267 atoms): 94 to 106 s each on one H100.", "TASK single point with a search for lower states in our DFT code, 3 runs (267 atoms): 22 to 38 s each on one H100."]}